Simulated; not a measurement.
{"formula": "Cs2CeU2Se6", "space_group": "C2/m", "property": "refractive index and optical absorption", "method": {"name": "r²SCAN+rVV10 by independent particles, moved to HSE06's gap, without excitons, local fields, phonons or spin–orbit coupling", "program": "dft", "known_error": "We have no test on magnets, and in our tests on 54 other crystals with direct gaps over 1.2 eV, it missed the refractive index measured below the gap by 3% on average."}, "notes": ["Spin–orbit coupling, which is left out, splits a partly filled f shell, and may change the gap and this spectrum markedly.", "The onsets share the error of HSE06's gap. We have no test on such magnets, and in our tests on four magnetic dioxides of actinides HSE06 missed the measured gap by 0.3 eV on average.", "Coordinates of k are in the reciprocal axes of the conventional cell.", "The remaining notes are on the crystal's structure and ground state.", "r²SCAN leaves the 4f electron of trivalent Ce at the Fermi level, which can make an insulator a metal. A partly filled 4f shell has several states in r²SCAN, and a calculation can end in one that is up to 0.1 eV per atom above the lowest.", "A partly filled 5f shell has several states in r²SCAN, and a calculation can end in one that is up to 0.1 eV per atom above the lowest, with another gap and another ranking of the magnetic orders.", "The ground state's moments on uranium are the spins alone, without the orbital moments that spin–orbit coupling brings. The real moments on uranium, and their order, may be quite different, or they may vanish.", "r²SCAN puts the filled 5f levels of uranium too high and the empty ones too low, so the real gap may be much wider than r²SCAN's.", "r²SCAN+rVV10 can choose the wrong magnetic order, or give one to a crystal that really has none."], "caution": "Some of these results are doubtful; see the notes after them.", "values": {"refractive_index_at_long_wavelengths": 2.89, "electronic_permittivity": 8.34, "refractive_index_at_589_nm": 2.1, "refractive_index_at_589_nm_by_polarisation": {"at 7° from a": 2.03, "along b": 2.05, "nearly perpendicular to the ab plane": 2.24}, "birefringence_at_long_wavelengths": 1.436, "birefringence_at_589_nm": 0.21, "abbe_number": null, "onset_of_direct_absorption_at_1_per_μm_eV": 0.66, "onset_above_band_gap_eV": 0.08, "onset_of_direct_absorption_at_10_per_μm_eV": 0.72, "direct_absorption_at_589_nm_per_μm": 4.4, "efficiency_of_an_ideal_solar_cell_0.5_μm_thick_by_direct_absorption_percent": 17.4}, "structure": {"cell": {"a": 7.442, "b": 12.825, "c": 8.781, "beta": 106.1}, "sites": [["Cs", "4g", 0, 0.1644, 0], ["Ce", "2c", 0, 0, 0.5], ["U", "4h", 0, 0.3337, 0.5], ["Se", "4i", 0.2822, 0, 0.3151], ["Se", "8j", 0.2294, 0.1719, 0.6859]], "relaxed_in": "r²SCAN+rVV10", "starting_structure": "a calculated one from the Alexandria database"}, "ground_state": {"method": "r²SCAN+rVV10", "program": "dft", "energy_above_hull_meV_per_atom": 5, "magnetic_order": "ferromagnetic", "kind_of_order_is_decided_in_this_method": false}, "notes_on_the_results": {"notes": ["Every transition is moved up by 0.51 eV, which makes the least direct gap 0.66 eV, as in HSE06. The band gap in HSE06 is 0.58 eV, and without phonons nothing is absorbed between the two.", "The transition across r²SCAN+rVV10's least direct gap, at the zone-boundary point k = (0.5, 0.5, 0), is weak: its Kane energy 2|p|²/m is 0.07 eV, as a mean over polarisations. No transition at that point up to 3.0 eV higher has a mean Kane energy of 1 eV. But absorption is strong just above that gap, so the transition across the least direct gap doesn't describe the edge.", "Some polarisation reaches 1 per μm at 0.66 eV, and at 1.55 eV all of them do, a spread of 0.88 eV. The first polarisation lies along b and the last nearly perpendicular to the ab plane, 90° apart.", "Up to 8 eV, the mean ε₂, smoothed by 0.1 eV, has peaks of 11 at 0.8 eV, 1.9 at 1.8 eV, 6.2 at 4.2 eV and 7.4 at 7.3 eV.", "Light of 589 nm lies above the direct gap, so the index there is the real part of a complex one, which we haven't tested and which can change fast with the wavelength. The mean index rises by 0.1269 from 656 to 486 nm, for an Abbe number of 8.7, which doesn't count, since the crystal absorbs at or near those wavelengths.", "Sunlight (AM1.5G) offers 63.0 mA/cm² above the band gap of 0.58 eV, of which a film 500 nm thick on a mirror, with no reflection at its front, absorbs 59.8 by direct transitions. With only the radiative loss of a perfect absorber with that gap, a film's efficiency would be 17.4%. That is as uncertain as the absorption near the edge.", "The shift exceeds the gap that it corrects, so the strength of the absorption near the edge is uncertain. Where that absorption is strong, the index is uncertain too, even at long wavelengths. In a magnet one shift for all transitions is crude, and those within an ion's own shell, which colour many such crystals, are missing. With uranium, spin–orbit coupling could lower the edge by anything from almost nothing to about 1.2 eV, and no value from this spectrum is corrected for that. If p, d or f levels of uranium form a band edge, spin–orbit coupling mixes them, which can brighten a weak or forbidden transition, though not one that parity forbids, and can shrink the spread between polarisations. r²SCAN+rVV10 misplaces the f levels of Ce and uranium, so the transitions from or to them are unreliable.", "The remaining notes are on the crystal's structure and ground state.", "The magnetic order is undecided, since an order that lay near or below parallel spins in rougher runs has no final run on this structure."]}, "run_times": {"this_property": ["HSE06 single point with band energies, with its SCF unconverged, 2 runs (11 atoms, 3×3×3 k-mesh, bands at 9 k-points, spin-polarised): 2.9 to 5.2 min each on 16 vCPUs (Intel Xeon).", "PBEsol+U single point, 2 runs (11 atoms, 8 k-points, spin-polarised): 27 s to 8.9 min each on 4 vCPUs (Intel Xeon).", "PBEsol+U search for the lowest filling of the orbitals (11 atoms, 8 k-points, spin-polarised, light settings): 8.1 min on 4 vCPUs (Intel Xeon).", "HSE06 single point with band energies, 2 runs (11 atoms, 3×3×3 k-mesh, spin-polarised): 70 min (bands at 8 k-points) and 92 min (bands at 9 k-points) on 16 vCPUs (Intel Xeon).", "r²SCAN+rVV10 single point with independent-particle optics, with its SCF unconverged, 2 runs (11 atoms, 100 k-points, 105 empty bands, spin-polarised): 5.0 to 22 min each on 16 vCPUs (Intel Xeon).", "r²SCAN+rVV10 single point with independent-particle optics (11 atoms, 100 k-points, 105 empty bands, k·p interpolation between the k-points, spin-polarised): 39 min on 32 vCPUs (Intel Xeon).", "r²SCAN+rVV10 single point with independent-particle optics (11 atoms, 100 k-points, 1 k-point for the optics, 52 empty bands, spin-polarised): 23 min on 16 vCPUs (Intel Xeon).", "Together these used 80 vCPU-hours."]}}